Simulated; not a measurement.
{"formula": "Y6AgIn", "space_group": "I4/mmm", "property": "magnetic ordering temperature, exchange couplings and magnons", "method": {"name": "r²SCAN linear response, with a classical Monte Carlo", "program": "The DFT code and UppASD 6.0.2"}, "notes": ["The spins are turned slightly, with all the electrons free to relax, and the energy is mapped on E = −Σ J e·e over pairs of unit vectors, so a positive J favours parallel spins.", "The Curie–Weiss temperature is much rougher than an ordering temperature, and can have the wrong sign where couplings compete.", "A coupling's neighbours are the number of such pairs that an atom of its first site has, on average.", "An element's sites are numbered as they come in the structure."], "caution": "Some of these results are doubtful; see the notes after them.", "values": {"neel_temperature_K": 488, "mean_field_temperature_K": 632, "curie_weiss_temperature_K": 170, "model_keeps_the_order": true, "magnon_bandwidth_meV": 502, "fastest_magnon_speed_km_per_s": 73, "slowest_magnon_speed_km_per_s": 58, "mean_spins_with_what_they_induce_μB": {"Y2": 1.24}, "chief_couplings": [{"pair": "Y2–Y2", "distance_Å": 3.61, "neighbours": 1, "spins": "parallel", "J_meV": 27.4}, {"pair": "Y2–Y2", "distance_Å": 3.76, "neighbours": 4, "spins": "parallel", "J_meV": 21.6}, {"pair": "Y2–Y2", "distance_Å": 5.22, "neighbours": 4, "spins": "parallel", "J_meV": 2.1}, {"pair": "Y2–Y2", "distance_Å": 5.32, "neighbours": 4, "spins": "parallel", "J_meV": -4.9}, {"pair": "Y2–Y2", "distance_Å": 6.0, "neighbours": 4, "spins": "opposed", "J_meV": -8.3}, {"pair": "Y2–Y2", "distance_Å": 7.08, "neighbours": 4, "spins": "opposed", "J_meV": -9.1}, {"pair": "Y2–Y2", "distance_Å": 8.29, "neighbours": 2, "spins": "opposed", "J_meV": 3.5}]}, "structure": {"cell": {"a": 5.324, "c": 16.573}, "sites": [["Y", "4e", 0, 0, 0.2518], ["Y", "8g", 0, 0.5, 0.109], ["Ag", "2a", 0, 0, 0], ["In", "2b", 0, 0, 0.5]], "relaxed_in": "r²SCAN", "starting_structure": "a calculated one from the Alexandria database"}, "ground_state": {"method": "r²SCAN", "program": "dft", "energy_above_hull_meV_per_atom": 41, "magnetic_order": "antiferromagnetic"}, "notes_on_the_results": {"notes": ["In this calculation it is a metal. The moment on In (0.11 μB) counts as induced, and not as a spin. Induced moments are by Hirshfeld's partitioning.", "All of one atom's couplings add up to: Y2 +163 meV. In such a sum each counts as positive where it favours this order. The model fades them out between 12 and 24 Å, and each sum is of the faded ones, though the chief couplings are given whole. In the model, parallel spins lie 60 meV per spin above this order, with the structure held.", "In the model this order is stable against every small turn, so no spiral, canting or other order lies lower.", "The magnons are from linear spin-wave theory without anisotropy. The higher magnons would be broadened by the electrons' spin flips.", "The response is on a k-mesh of 200 points, with a smearing of 0.1 eV.", "A metal's distant couplings converge slowly. In our test on 142 metals of up to 16 atoms, by the force theorem, a k-mesh 1.5 times as fine, with the couplings faded out by 36 Å, changed the mean-field temperature by a median 1%. It changed those stiffnesses and magnon speeds that we would give as values by a median 3%, and one in ten by over 14%, and it reversed the order's stability against small turns in 9 of the metals.", "The remaining notes are on the crystal's structure and ground state.", "DFT often gives a metal weak moments that the real one lacks, so this one's may not be real."]}, "run_times": {"this_property": ["r²SCAN single point (16 atoms, 32 k-points, spin-polarised, light settings): 14 s on 4 vCPUs (AMD EPYC).", "r²SCAN single point with exchange couplings (16 atoms, 200 k-points, spin-polarised): 8.5 min on 60 vCPUs (Intel Xeon).", "UppASD, classical Heisenberg Monte Carlo temperature scan with the model's ground state and spin waves (8 spins and 3,896 couplings per cell, supercells of some thousands of spins): 7.9 min on 2 vCPUs (AMD EPYC).", "Together these used 8.8 vCPU-hours."]}}